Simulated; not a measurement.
{"formula": "Rb3VO(CO3)(O2)2", "space_group": "Cm", "property": "electronic permittivity and Born charges", "method": {"name": "HSE06 perturbation theory, with the ions held, on the structure from r²SCAN", "program": "dft", "known_error": "In our tests of HSE06 on 19 crystals without moments, the electronic permittivity was typically 2% from the measured one, and at worst 35% too low."}, "notes": ["The indices and the reflectance, at normal incidence, hold well below the gap and above the vibrations, and the polarisability is by Clausius and Mossotti's relation. A single permittivity is a mean over directions, and the single index and the reflectance follow from the mean electronic permittivity. The principal indices are listed lowest first, and the birefringence is their spread.", "Tensors have x along a and y in the plane of a and b, and a Born tensor is that of the atom at its site's listed position, with a row for each direction of the field. An element's sites are numbered in the structure's order.", "The structure's stability wasn't tested in HSE06.", "The remaining notes are on the crystal's structure and ground state.", "In a chromate or an alkali metal's vanadate, the gap in r²SCAN can be too wide, as four were by 15 to 23% in our tests."], "structure": {"cell": {"a": 9.122, "b": 9.632, "c": 5.845, "beta": 122.93}, "sites": [["Rb", "2a", 0, 0, 0], ["Rb", "4b", 0.0328, 0.282, 0.5473], ["V", "2a", 0.4025, 0, 0.9114], ["C", "2a", 0.7346, 0, 0.252], ["O", "2a", 0.2982, 0, 0.581], ["O", "2a", 0.6387, 0, 0.3513], ["O", "2a", 0.6465, 0, 0.9827], ["O", "2a", 0.8986, 0, 0.3937], ["O", "4b", 0.2925, 0.1334, -0.0013], ["O", "4b", 0.4251, 0.199, 0.9722]], "relaxed_in": "r²SCAN", "starting_structure": "a calculated one from the Open Quantum Materials Database"}, "values": {"electronic_permittivity": 2.48, "refractive_index": 1.58, "principal_refractive_indices": [1.567, 1.577, 1.584], "birefringence": 0.017, "reflectance_below_the_gap": 0.05, "electronic_polarisability_Å3_per_formula_unit": 17.0, "electronic_permittivity_tensor": [[2.48, 0, 0.03], [0, 2.49, 0], [0.03, 0, 2.48]], "born_charges_e": [{"site": "Rb1", "mean": 1.38, "tensor": [[1.47, 0, -0.07], [0, 1.31, 0], [-0.02, 0, 1.35]]}, {"site": "Rb2", "mean": 1.27, "tensor": [[1.12, 0.02, -0.06], [-0.12, 1.32, -0.24], [-0.06, -0.03, 1.36]]}, {"site": "V", "mean": 2.97, "tensor": [[2.34, 0, 0.16], [0, 3.12, 0], [-0.02, 0, 3.45]]}, {"site": "C", "mean": 2.01, "tensor": [[3.08, 0, 0.86], [0, 0.27, 0], [0.61, 0, 2.7]]}, {"site": "O1", "mean": -1.37, "tensor": [[-0.73, 0, 0.14], [0, -0.69, 0], [0.2, 0, -2.68]]}, {"site": "O2", "mean": -1.39, "tensor": [[-1.93, 0, 0.13], [0, -0.64, 0], [0.06, 0, -1.61]]}, {"site": "O3", "mean": -1.33, "tensor": [[-1.59, 0, -0.37], [0, -0.43, 0], [-0.17, 0, -1.96]]}, {"site": "O4", "mean": -1.5, "tensor": [[-2.1, 0, -0.84], [0, -0.88, 0], [-0.77, 0, -1.51]]}, {"site": "O5", "mean": -0.79, "tensor": [[-1.07, 0.29, 0.1], [0.92, -0.68, -0.19], [0.21, -0.08, -0.62]]}, {"site": "O6", "mean": -0.86, "tensor": [[-0.31, 0.18, -0.04], [-0.45, -1.67, -0.02], [-0.09, -0.09, -0.6]]}]}, "ground_state": {"method": "r²SCAN", "program": "dft", "energy_above_hull_meV_per_atom": 51, "magnetic_order": "none"}, "run_times": {"this_property": ["HSE06 single point (13 atoms, 24 k-points): 13 s on 16 vCPUs (AMD EPYC).", "HSE06 DFPT permittivity and Born charges with their ground state (13 atoms, 24 k-points, further k-points of its own for the field's response): 65 s on 16 vCPUs (AMD EPYC).", "Together these used 21 vCPU-minutes."]}}